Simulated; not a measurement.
{"subject": "Diffusion of Au along the coincidence interface of Ir(111) with O-terminated α-quartz SiO2(0001)", "series": ["Solutes and the host's own atoms diffusing along the coincidence interface of Ir(111) with O-terminated α-quartz SiO2(0001), in which the moving element changes", "Diffusion of Au along interfaces of Ir (fcc), in which the liner or cap changes"], "method": "Plane-wave PAW r²SCAN, at a cutoff of 570 eV, with no spin–orbit coupling, zero-point energy, tunnelling or entropy. The periodic cell has 146 sites and one defect, 9.8 Å from its images. Its size is fixed, as are the atoms at its second interface, 12.7 Å away through the Ir and 11.2 Å on the other side. The perfect crystal's cell has 108 sites, and meshes that are about as dense. A learned potential proposed the defect's forms and the hops between them, some of several atoms at once, from 4.5 Å into the Ir, where heights are negative, to 1.0 Å beyond the interface. The guest wasn't tried on the sites of the SiO2 or inside that, where it may lie lower. An optimiser of ours then relaxed on r²SCAN's forces the forms that might be lowest, and the forms and saddles of the lowest routes, aiming at 0.03 eV/Å, on 6 k-points and with a Gaussian smearing of 0.25 eV. Those runs had no spin. It passed by those of the host's hops that the potential, corrected by the case's DFT results, put about 0.3 eV or more under their route's top. For some lesser hop it found only a path that stays under the route's top, and no saddle. Hops in which atoms pass from site to site in a ring round the cell were left out. Each relaxed hop was traced from end to end, in steps that move no atom by more than about 1 Å, so a short one may have no points but its ends and its top. No frequencies were calculated. Each energy is a single point on 31 k-points, with a search for lower electronic states, extrapolated from a smearing of 0.15 eV. There the program solves a few k-points and interpolates to the rest, and the search's trials take a coarser mesh. The other methods are such single points on r²SCAN's deciding structures, on 31 k-points, scaled to their own volume of Ir: PBEsol (510 eV, lengths × 0.9959) and RPBE (510 eV, lengths × 1.011). Lengths, charges and moments are r²SCAN's. A route is a chain of hops that carries Au on without end, at least partly along the named direction, and its migration barrier is its highest point over that defect's lowest form. A guest and its vacancy or extra atom travel together, within about half the cell's width, so routes on which they part are left out. Each activation energy counts from the lowest state in its own cell, so where the interface binds the mover it can have a higher one than the crystal and still carry more. An activation energy adds the cost of forming that defect from the lowest state of Au in the same cell, with the host's atoms taken from or given to the perfect crystal.", "known_errors": "In random cases without a gap, a second search, twice as hard and on another potential, changed the easiest direction's value by 0.03 eV on average (2% of the mean value), and by over 0.1 eV in 4 of 32, and the other direction's by 0.02 eV on average (1% of the mean value), and by over 0.1 eV in 3 of 32. In tests, mostly of metals' grain boundaries, a new search in a cell of about twice the area changed the easiest direction's value by 0.15 eV on average (8% of the mean value), and by over 0.1 eV in 7 of 12, and the other direction's by 0.13 eV on average (6% of the mean value), and by over 0.1 eV in 3 of 11. One ordered boundary or interface at 0 K isn't a real one, which is more disordered and has many routes.", "lab_check": "This sort missed its lab check, of activation energies along wires' interfaces. Differences between liners or caps were off by 0.39 eV, or 128% of their measured size. Real liners and caps are often amorphous, and ours are crystals.", "clean_interface": {"method": "r²SCAN", "surface_cells_of_wire_and_partner": [13, 4], "angle_between_their_shortest_lattice_vectors_deg": 13.9, "wire_strain_percent": 0, "partner_principal_strains_percent": [-0.4, -0.4], "wire_thickness_A": 12.7, "partner_thickness_A": 11.1, "wire_atoms_in_a_full_layer": 13, "wire_atoms_added_at_the_interface": 0, "wires_outer_layers": [{"atoms": 13, "spacing_from_the_partners_first_layer_A": 1.86}], "pairs_across_the_interface": {"Ir-O": {"shortest_A": 1.94, "within_2.48_A": {"pairs_per_nm2": 14.4, "mean_A": 2.1}}, "Ir-Si": {"shortest_A": 3.01, "within_3.02_A": {"pairs_per_nm2": 1.2, "mean_A": 3.01}}}, "work_of_parting_one_layer_within_the_wire_J_m2": 5.17, "partner": "Every layer of it has distorted, by 0.25 to 0.74 Å.", "found_by": "learned potentials' searches over translations and the number of the wire's atoms, with the lowest forms relaxed in r²SCAN. The orientation and termination were chosen, and the interface was kept sharp."}, "doubts": ["Some of these results are doubtful; see the notes after them."], "in_the_perfect_crystal": [{"defect": "Au on a site", "searched": {"PET-MAD": {"starts": 5, "forms": 1}, "r²SCAN": {"forms": 1}}, "forms": [{"form": "A", "Au": {"neighbours_A": {"Ir": [2.76, 2.76, 2.76, 2.76, 2.76, 2.76, 2.76, 2.76, 2.76, 2.76, 2.76, 2.76]}, "next_atom_beyond_those_A": 3.83, "Voronoi_volume_A3": 14.9, "from_the_nearest_Ir_site_A": 0.0, "Bader_charge_e": -0.12}, "over_the_lowest_form_eV": {"r²SCAN": 0.0}}], "lowest_form_over_the_lowest_state_of_Au_here_eV": {"r²SCAN": 0.0, "PBEsol": 0.0, "RPBE": 0.0}}, {"defect": "Au in place of Ir, with one Ir vacancy", "searched": {"PET-MAD": {"starts": 20, "forms": 4, "paths": 8}, "r²SCAN": {"forms": 2, "paths": 2}}, "forms": [{"form": "A", "Au": {"neighbours_A": {"Ir": [2.7, 2.7, 2.71, 2.71, 2.75, 2.75, 2.81, 2.81, 2.81, 2.81, 2.89]}, "next_atom_beyond_those_A": 3.71, "Voronoi_volume_A3": 16.3, "from_the_nearest_Ir_site_A": 0.14, "Bader_charge_e": -0.12}, "emptiest_Ir_site_before_it_was_emptied": {"neighbours_A": {"Ir": [2.72, 2.72, 2.72, 2.72, 2.72, 2.72, 2.72, 2.72, 2.72, 2.72, 2.72, 2.72]}, "next_atom_beyond_those_A": 3.84, "Voronoi_volume_A3": 14.2}, "nearest_atom_to_that_site_now_A": 2.58, "Au_to_that_A": 2.58, "over_the_lowest_form_eV": {"r²SCAN": 0.0}}, {"form": "B", "Au": {"neighbours_A": {"Ir": [2.76, 2.76, 2.76, 2.76, 2.76, 2.76, 2.76, 2.77, 2.77, 2.77, 2.77, 2.78]}, "next_atom_beyond_those_A": 3.83, "Voronoi_volume_A3": 15.0, "from_the_nearest_Ir_site_A": 0.01, "Bader_charge_e": -0.13}, "emptiest_Ir_site_before_it_was_emptied": {"neighbours_A": {"Ir": [2.72, 2.72, 2.72, 2.72, 2.72, 2.72, 2.72, 2.72, 2.72, 2.72, 2.72, 2.72]}, "next_atom_beyond_those_A": 3.84, "Voronoi_volume_A3": 14.2}, "nearest_atom_to_that_site_now_A": 2.63, "Au_to_that_A": 4.7, "over_the_lowest_form_eV": {"r²SCAN": 0.26}}], "lowest_form_over_the_lowest_state_of_Au_here_eV": {"r²SCAN": 1.33, "PBEsol": 1.57, "RPBE": 1.25}, "main_hops": [{"hop": 1, "between_forms": ["A", "A"], "atoms_that_move_A": [["Au", 2.45]], "Au_at_the_top": {"neighbours_A": {"Ir": [2.52, 2.53, 2.53, 2.53, 3.0, 3.0, 3.0, 3.0]}, "next_atom_beyond_those_A": 3.58, "Voronoi_volume_A3": 18.4, "Bader_charge_e": -0.06}, "top_over_its_two_ends_eV": {"r²SCAN": [1.3, 1.3]}, "top_over_the_lowest_form_eV": {"r²SCAN": 1.3}}, {"hop": 2, "between_forms": ["A", "B"], "atoms_that_move_A": [["Ir", 2.6]], "Ir_at_the_top": {"neighbours_A": {"Ir": [2.48, 2.49, 2.49, 2.5, 2.9, 2.91, 2.92, 2.94]}, "next_atom_beyond_those_A": 3.48, "Voronoi_volume_A3": 17.8, "Bader_charge_e": 0.09}, "top_over_its_two_ends_eV": {"r²SCAN": [2.63, 2.37]}, "top_over_the_lowest_form_eV": {"r²SCAN": 2.63}}], "lowest_route_in_any_direction": {"hops_in_a_repeat": 7, "repeat_A": 2.72, "highest_hop": 2, "migration_barrier_eV": {"r²SCAN": 2.63, "PBEsol": 2.77, "RPBE": 2.47}}}, {"defect": "Au as an interstitial, or on a site beside an interstitial Ir atom", "not_calculated": "The learned potential put this defect's forms, and any routes that it found, over 1 eV above another's."}], "at_the_interface": [{"defect": "Au on a site", "searched": {"PET-MAD": {"starts": 42, "forms": 25}, "r²SCAN": {"forms": 2}}, "forms": [{"form": "A", "Au": {"height_A": -0.7, "neighbours_A": {"Ir": [2.74, 2.74, 2.75, 2.76, 2.79, 2.82, 2.86, 2.88, 2.92], "O": [2.94, 3.14, 3.23, 3.28, 3.31], "Si": [3.33]}, "next_atom_beyond_those_A": 3.91, "Voronoi_volume_A3": 17.2, "from_the_nearest_Ir_site_A": 0.29, "Bader_charge_e": -0.03}, "over_the_lowest_form_eV": {"r²SCAN": 0.0}}, {"form": "B", "Au": {"height_A": -0.7, "neighbours_A": {"Ir": [2.73, 2.73, 2.75, 2.75, 2.77, 2.83, 2.85, 2.9, 2.94], "O": [2.97, 3.11, 3.27, 3.28, 3.29], "Si": [3.33]}, "next_atom_beyond_those_A": 3.86, "Voronoi_volume_A3": 17.2, "from_the_nearest_Ir_site_A": 0.28, "Bader_charge_e": -0.03}, "over_the_lowest_form_eV": {"r²SCAN": 0.07}}], "lowest_form_over_the_lowest_state_of_Au_here_eV": {"r²SCAN": 0.0, "PBEsol": 0.0, "RPBE": 0.09}}, {"defect": "Au in place of Ir, with one Ir vacancy", "searched": {"PET-MAD": {"starts": 292, "forms": 280, "paths": 265}, "r²SCAN": {"forms": 20, "paths": 9, "further_tops_looked_at": 7}}, "forms": [{"form": "A", "Au": {"height_A": -0.79, "neighbours_A": {"Ir": [2.72, 2.74, 2.77, 2.79, 2.81, 2.82, 2.88, 2.88], "O": [2.92, 3.21, 3.29, 3.3, 3.32], "Si": [3.4]}, "next_atom_beyond_those_A": 3.52, "Voronoi_volume_A3": 18.5, "from_the_nearest_Ir_site_A": 0.21, "Bader_charge_e": -0.03}, "emptiest_Ir_site_before_it_was_emptied": {"height_A": -1.0, "neighbours_A": {"O": [2.06]}, "next_atom_beyond_those_A": 2.62, "Voronoi_volume_A3": 13.9}, "nearest_atom_to_that_site_now_A": 2.04, "Au_to_that_A": 2.64, "over_the_lowest_form_eV": {"r²SCAN": 0.0}}, {"form": "B", "Au": {"height_A": -0.79, "neighbours_A": {"O": [2.41, 2.51], "Ir": [2.66, 2.72, 2.75, 2.76, 2.81, 2.91, 2.93, 2.96]}, "next_atom_beyond_those_A": 3.54, "Voronoi_volume_A3": 17.6, "from_the_nearest_Ir_site_A": 0.2, "Bader_charge_e": 0.16}, "emptiest_Ir_site_before_it_was_emptied": {"height_A": -0.98, "neighbours_A": {"Ir": [2.61, 2.65, 2.67, 2.69, 2.69, 2.69, 2.71, 2.71, 2.78]}, "next_atom_beyond_those_A": 3.09, "Voronoi_volume_A3": 16.2}, "nearest_atom_to_that_site_now_A": 2.52, "Au_to_that_A": 2.52, "over_the_lowest_form_eV": {"r²SCAN": 1.12}}, {"form": "C", "Au": {"height_A": -0.76, "neighbours_A": {"O": [2.27], "Ir": [2.7, 2.73, 2.78, 2.83, 2.83, 2.85, 2.85, 2.91]}, "next_atom_beyond_those_A": 3.16, "Voronoi_volume_A3": 17.1, "from_the_nearest_Ir_site_A": 0.2, "Bader_charge_e": 0.11}, "emptiest_Ir_site_before_it_was_emptied": {"height_A": -0.67, "neighbours_A": {"O": [2.12, 2.17]}, "next_atom_beyond_those_A": 2.66, "Voronoi_volume_A3": 13.6}, "nearest_atom_to_that_site_now_A": 2.05, "Au_to_that_A": 2.65, "host_atoms_well_off_their_sites": 1, "over_the_lowest_form_eV": {"r²SCAN": 1.32}}, {"form": "D", "Au": {"height_A": -0.71, "neighbours_A": {"O": [2.09]}, "next_atom_beyond_those_A": 2.66, "Voronoi_volume_A3": 16.6, "from_the_nearest_Ir_site_A": 0.32, "Bader_charge_e": 0.22}, "emptiest_Ir_site_before_it_was_emptied": {"height_A": -0.95, "neighbours_A": {"O": [2.15]}, "next_atom_beyond_those_A": 2.64, "Voronoi_volume_A3": 14.3}, "nearest_atom_to_that_site_now_A": 2.36, "Au_to_that_A": 2.36, "over_the_lowest_form_eV": {"r²SCAN": 1.37}}], "lowest_form_over_the_lowest_state_of_Au_here_eV": {"r²SCAN": 0.07, "PBEsol": 0.14, "RPBE": 0.0}, "main_hops": [{"hop": 1, "between_forms": ["C", "D"], "atoms_that_move_A": [["Au", 2.33], ["O", 1.11], ["O", 0.87], ["O", 0.82]], "Au_at_the_top": {"height_A": -0.59, "neighbours_A": {"O": [2.04]}, "next_atom_beyond_those_A": 2.52, "Voronoi_volume_A3": 18.7, "Bader_charge_e": 0.25}, "top_over_its_two_ends_eV": {"r²SCAN": [0.6, 0.55]}, "top_over_the_lowest_form_eV": {"r²SCAN": 1.92}}, {"hop": 2, "between_forms": ["B", "D"], "atoms_that_move_A": [["Ir", 2.76], ["O", 0.99]], "Ir_at_the_top": {"height_A": -0.76, "neighbours_A": {"O": [2.03], "Ir": [2.4, 2.55], "Au": [2.57]}, "next_atom_beyond_those_A": 2.89, "Voronoi_volume_A3": 18.2, "Bader_charge_e": 0.36}, "top_over_its_two_ends_eV": {"r²SCAN": [2.04, 1.79]}, "top_over_the_lowest_form_eV": {"r²SCAN": 3.16}}], "lowest_route_along_[-101]": {"hops_in_a_repeat": 19, "repeat_A": {"[-101]": 6.8, "[1-21]": 7.06}, "highest_hop": 2, "migration_barrier_eV": {"r²SCAN": 3.16, "PBEsol": 3.19, "RPBE": 2.98}}, "lowest_route_along_[1-21]": {"hops_in_a_repeat": 19, "repeat_A": {"[-101]": 6.8, "[1-21]": 7.06}, "highest_hop": 2, "migration_barrier_eV": {"r²SCAN": 3.16, "PBEsol": 3.19, "RPBE": 2.98}}}, {"defect": "Au as an interstitial, or on a site beside an interstitial Ir atom", "searched": {"PET-MAD": {"starts": 313, "forms": 124, "paths": 101}, "r²SCAN": {"forms": 8, "paths": 3, "further_tops_looked_at": 4}}, "forms": [{"form": "A", "Au": {"height_A": 1.24, "neighbours_A": {"O": [1.98, 2.02]}, "next_atom_beyond_those_A": 2.51, "Voronoi_volume_A3": 14.7, "from_the_nearest_Ir_site_A": 2.49, "Bader_charge_e": 0.7}, "host_atoms_well_off_their_sites": 4, "over_the_lowest_form_eV": {"r²SCAN": 0.0}}, {"form": "B", "Au": {"height_A": 1.29, "neighbours_A": {"O": [2.02, 2.02]}, "next_atom_beyond_those_A": 2.45, "Voronoi_volume_A3": 15.3, "from_the_nearest_Ir_site_A": 2.63, "Bader_charge_e": 0.64}, "host_atoms_well_off_their_sites": 2, "over_the_lowest_form_eV": {"r²SCAN": 0.39}}, {"form": "C", "Au": {"height_A": 1.0, "neighbours_A": {"O": [2.24, 2.26, 2.62, 2.7], "Ir": [2.49, 2.59, 2.81], "Si": [2.84, 2.91]}, "next_atom_beyond_those_A": 3.25, "Voronoi_volume_A3": 15.1, "from_the_nearest_Ir_site_A": 2.1, "Bader_charge_e": 0.34}, "host_atoms_well_off_their_sites": 2, "over_the_lowest_form_eV": {"r²SCAN": 0.78}}], "lowest_form_over_the_lowest_state_of_Au_here_eV": {"r²SCAN": 1.03, "PBEsol": 1.26, "RPBE": 1.4}, "main_hops": [{"hop": 1, "between_forms": ["C", "B"], "atoms_that_move_A": [["Au", 3.44], ["O", 1.57], ["O", 1.31], ["O", 1.1], ["O", 1.08]], "Au_at_the_top": {"height_A": 0.99, "neighbours_A": {"O": [2.2, 2.36, 2.41], "Ir": [2.52, 2.6, 2.65], "Si": [2.8]}, "next_atom_beyond_those_A": 2.98, "Voronoi_volume_A3": 15.4, "Bader_charge_e": 0.31}, "top": "A saddle that converged only to 0.11 eV/Å.", "top_over_its_two_ends_eV": {"r²SCAN": [0.79, 1.18]}, "top_over_the_lowest_form_eV": {"r²SCAN": 1.57}}], "lowest_route_along_[-101]": {"hops_in_a_repeat": 4, "repeat_A": {"[-101]": 6.8, "[1-21]": 7.06}, "highest_hop": 1, "migration_barrier_eV": {"r²SCAN": 1.57, "PBEsol": 1.39, "RPBE": 1.26}}, "lowest_route_along_[1-21]": {"hops_in_a_repeat": 4, "repeat_A": {"[-101]": 6.8, "[1-21]": 7.06}, "highest_hop": 1, "migration_barrier_eV": {"r²SCAN": 1.57, "PBEsol": 1.39, "RPBE": 1.26}}}], "result": {"in the perfect crystal": {"carried_in_r²SCAN_by": "Au in place of Ir, with one Ir vacancy", "activation_energy_eV": {"r²SCAN": 3.96, "PBEsol": 4.34, "RPBE": 3.72}}, "along [-101]": {"carried_in_r²SCAN_by": "Au as an interstitial, or on a site beside an interstitial Ir atom", "activation_energy_eV": {"r²SCAN": 2.6, "PBEsol": 2.65, "RPBE": 2.66}}, "along [1-21]": {"carried_in_r²SCAN_by": "Au as an interstitial, or on a site beside an interstitial Ir atom", "activation_energy_eV": {"r²SCAN": 2.6, "PBEsol": 2.65, "RPBE": 2.66}}, "segregation_energy_eV_negative_if_bound": {"r²SCAN": -1.56, "PBEsol": -1.49, "RPBE": -1.54}, "easiest_top_over_the_lowest_state_in_the_perfect_crystal_eV": {"r²SCAN": 1.04, "PBEsol": 1.16, "RPBE": 1.12}, "easiest_direction_less_the_perfect_crystal_eV": {"r²SCAN": -1.36, "PBEsol": -1.69, "RPBE": -1.06}, "agreement": "The methods agree on the sign. In r²SCAN, PBEsol and RPBE the activation energy is lower along the interface. They span 0.63 eV, or 37% of the largest.", "with_the_segregation_energy_counted": {"about": "That difference plus the segregation energy is the change in the activation energy of the flux of Au, while it's dilute and in equilibrium with the perfect crystal. A strongly bound one soon fills its sites, and then gains less.", "easiest_direction_less_the_perfect_crystal_eV": {"r²SCAN": -2.92, "PBEsol": -3.18, "RPBE": -2.6}, "agreement": "The methods agree on the sign. In r²SCAN, PBEsol and RPBE that flux has a lower activation energy along the interface. They span 0.58 eV, or 18% of the largest."}, "log10_rates": {"about": "The common logarithm of (kT/h) exp(−E/kT), per second, with that activation energy as E. The prefactor is assumed, and entropies and correlation are left out, so it may be off by a few powers of ten.", "at_100_C": {"easiest direction": {"r²SCAN": -22.2, "PBEsol": -22.9, "RPBE": -23.0, "spread": 0.8}, "perfect crystal": {"r²SCAN": -40.6, "PBEsol": -45.7, "RPBE": -37.4, "spread": 8.3}}, "at_400_C": {"easiest direction": {"r²SCAN": -6.3, "PBEsol": -6.7, "RPBE": -6.8, "spread": 0.5}, "perfect crystal": {"r²SCAN": -16.5, "PBEsol": -19.3, "RPBE": -14.7, "spread": 4.6}}}}, "structures": {"of": "Au as an interstitial, or on a site beside an interstitial Ir atom, at the interface, relaxed in r²SCAN", "cell_A": [[9.5154, 2.3545, 0.0], [-6.7967, 7.0634, 0.0], [0.8996, 0.0481, 23.8872]], "interface_at_z_A": 11.94, "symbols": "Si Si Si Si O O O O O O O O Ir Ir Ir Ir Ir Ir Ir Ir Ir Ir Ir Ir Ir O O O O O O O O Si Si Si Si O O O O O O O O Si Si Si Si O O O O O O O O Si Si Si Si O O O O O O O O Si Si Si Si O O O O O O O O Ir Ir Ir Ir Ir Ir Ir Ir Ir Ir Ir Ir Ir Ir Ir Ir Ir Ir Ir Ir Ir Ir Ir Ir Ir Ir Ir Ir Ir Ir Ir Ir Ir Ir Ir Ir Ir Ir Ir Ir Ir Ir Ir Ir Ir Ir Ir Ir Ir Ir Ir Ir Ir Ir Ir Ir Ir Ir Ir Ir Ir Ir Ir Ir Ir Au", "lowest_form_A": [[6.92, 3.02, 21.11], [3.66, 5.94, 20.97], [1.98, 1.24, 21.06], [-1.11, 5.53, 21.12], [6.95, 1.86, 22.28], [3.87, 4.54, 21.79], [-5.1, 6.9, 21.82], [-1.07, 4.18, 21.99], [-1.36, 6.79, 22.16], [1.69, 2.42, 22.22], [2.85, 6.95, 21.95], [6.92, 4.42, 21.89], [-5.23, 6.78, 23.82], [-0.68, 2.0, 0.01], [-2.09, 4.31, 0.05], [-2.53, 6.75, 23.87], [1.99, 2.03, 0.01], [0.62, 4.4, 0.06], [-0.79, 6.67, 0.04], [4.71, 2.02, 0.02], [4.2, 4.46, 23.78], [2.86, 6.81, 23.87], [7.37, 2.01, 0.01], [6.94, 4.45, 23.86], [4.71, 6.74, 0.04], [-2.06, 7.69, 13.02], [1.98, 5.04, 12.9], [-0.54, 0.25, 12.98], [6.81, 5.25, 13.05], [0.63, 7.3, 13.06], [3.56, 2.95, 12.96], [5.55, 7.55, 12.92], [0.09, 2.87, 13.05], [1.34, 6.12, 13.9], [4.51, 2.0, 13.85], [6.25, 6.47, 13.93], [-0.18, 1.57, 13.93], [5.83, 2.84, 14.33], [2.6, 6.74, 14.75], [1.25, 1.18, 14.61], [-2.14, 5.04, 14.6], [0.43, 5.35, 14.99], [3.79, 1.6, 15.25], [5.12, 6.05, 15.01], [8.24, 3.72, 15.09], [6.82, 3.09, 15.59], [3.7, 6.12, 15.78], [2.32, 1.31, 15.81], [-1.0, 5.17, 15.72], [6.91, 1.69, 16.38], [3.28, 4.66, 16.33], [-4.48, 6.95, 16.55], [-1.15, 3.81, 16.58], [-1.22, 6.45, 16.65], [1.86, 2.49, 16.8], [3.7, 7.14, 17.02], [6.42, 4.23, 16.69], [-0.53, 7.69, 17.42], [2.51, 3.8, 17.48], [4.08, 8.57, 17.62], [7.34, 5.32, 17.49], [-1.72, 8.3, 18.32], [1.28, 4.62, 18.11], [2.77, 9.46, 17.94], [6.27, 6.28, 18.21], [0.72, 7.18, 18.32], [3.56, 3.35, 18.62], [-4.59, 6.05, 18.97], [-1.25, 2.25, 18.59], [1.26, 5.89, 19.13], [4.41, 2.22, 19.4], [-3.6, 4.88, 19.47], [9.14, 3.39, 19.15], [5.62, 2.92, 20.19], [2.8, 6.0, 19.6], [0.96, 1.59, 19.86], [-2.24, 5.55, 20.0], [0.32, 5.68, 20.41], [3.47, 1.43, 20.45], [5.17, 6.43, 20.64], [8.23, 2.64, 20.24], [-4.82, 5.96, 2.13], [0.62, 1.23, 2.19], [-0.74, 3.58, 2.2], [-2.12, 5.93, 2.2], [3.33, 1.25, 2.13], [1.99, 3.6, 2.18], [0.62, 5.97, 2.12], [-0.75, 8.3, 2.22], [4.67, 3.61, 2.11], [3.32, 5.96, 2.15], [1.98, 8.32, 2.11], [7.41, 3.6, 2.11], [6.03, 5.94, 2.17], [-3.48, 5.16, 4.38], [-4.85, 7.5, 4.37], [0.6, 2.8, 4.4], [-0.76, 5.15, 4.37], [-2.12, 7.51, 4.4], [3.32, 2.79, 4.36], [1.96, 5.15, 4.38], [0.6, 7.51, 4.37], [6.03, 2.79, 4.38], [4.67, 5.14, 4.38], [3.31, 7.5, 4.39], [8.75, 2.8, 4.36], [-2.12, 2.8, 4.36], [-2.13, 4.36, 6.6], [-3.49, 6.72, 6.6], [1.94, 2.01, 6.61], [0.58, 4.37, 6.6], [-0.77, 6.73, 6.59], [4.66, 2.01, 6.61], [3.3, 4.35, 6.59], [1.94, 6.71, 6.6], [7.38, 2.02, 6.6], [6.02, 4.36, 6.58], [4.67, 6.72, 6.6], [-6.22, 6.72, 6.58], [-0.78, 2.01, 6.62], [-0.8, 3.57, 8.84], [-2.14, 5.95, 8.82], [3.29, 1.23, 8.84], [1.91, 3.56, 8.87], [0.57, 5.93, 8.82], [-0.78, 8.26, 8.85], [4.63, 3.56, 8.78], [3.26, 5.91, 8.8], [1.9, 8.29, 8.8], [7.38, 3.59, 8.82], [6.01, 5.94, 8.79], [-4.87, 5.94, 8.75], [0.57, 1.24, 8.82], [0.5, 2.79, 11.06], [-0.82, 5.15, 10.94], [-2.13, 7.53, 11.05], [3.31, 2.8, 11.01], [1.94, 5.14, 10.97], [0.57, 7.48, 11.06], [6.01, 2.82, 10.93], [4.65, 5.14, 10.91], [3.29, 7.48, 10.88], [8.7, 2.79, 10.96], [-2.22, 2.82, 11.04], [-3.52, 5.17, 10.92], [1.92, 0.45, 10.93], [3.84, 8.53, 13.18]], "top_of_the_easiest_route_A": [[6.92, 3.02, 21.11], [3.66, 5.94, 20.97], [1.98, 1.24, 21.06], [-1.11, 5.53, 21.12], [6.95, 1.86, 22.28], [3.87, 4.54, 21.79], [-5.1, 6.9, 21.82], [-1.07, 4.18, 21.99], [-1.36, 6.79, 22.16], [1.69, 2.42, 22.22], [2.85, 6.95, 21.95], [6.92, 4.42, 21.89], [-5.23, 6.78, 23.82], [-0.68, 2.0, 0.01], [-2.09, 4.31, 0.05], [-2.53, 6.75, 23.87], [1.99, 2.03, 0.01], [0.62, 4.4, 0.06], [-0.79, 6.67, 0.04], [4.71, 2.02, 0.02], [4.2, 4.46, 23.78], [2.86, 6.81, 23.87], [7.37, 2.01, 0.01], [6.94, 4.45, 23.86], [4.71, 6.74, 0.04], [-2.13, 7.68, 13.0], [2.08, 5.01, 12.9], [1.08, 0.37, 13.0], [6.55, 5.22, 12.98], [0.28, 6.86, 12.99], [3.46, 2.91, 12.97], [5.53, 7.65, 12.86], [-0.05, 2.77, 12.9], [1.13, 5.82, 13.9], [4.38, 1.95, 13.88], [5.94, 6.45, 13.87], [0.23, 1.48, 13.83], [5.73, 2.75, 14.44], [2.09, 6.54, 14.99], [1.06, 1.98, 15.1], [-2.57, 4.78, 14.93], [0.07, 4.93, 14.71], [3.68, 1.52, 15.26], [4.65, 5.92, 14.69], [8.35, 3.21, 14.63], [6.93, 3.05, 15.51], [3.42, 5.97, 15.73], [2.25, 1.35, 15.96], [-1.19, 5.1, 15.69], [6.98, 1.77, 16.48], [3.16, 4.48, 16.33], [-4.8, 6.85, 16.26], [-1.07, 4.0, 16.86], [-1.19, 6.57, 16.36], [2.18, 2.19, 17.33], [3.68, 6.95, 16.98], [6.71, 4.39, 16.35], [-0.54, 7.67, 17.35], [2.6, 3.72, 17.65], [4.05, 8.42, 17.5], [7.43, 5.3, 17.5], [-1.75, 8.27, 18.26], [1.32, 4.5, 18.26], [2.76, 9.23, 18.04], [6.25, 6.03, 18.32], [0.64, 7.04, 18.25], [3.77, 3.52, 18.74], [-4.43, 5.98, 18.73], [-1.23, 2.04, 18.49], [1.25, 5.85, 19.14], [4.44, 2.2, 19.39], [-3.57, 4.81, 19.43], [9.17, 3.25, 19.16], [5.66, 2.82, 20.19], [2.79, 6.06, 19.61], [0.95, 1.53, 19.86], [-2.21, 5.49, 19.95], [0.34, 5.71, 20.45], [3.45, 1.42, 20.42], [5.15, 6.5, 20.65], [8.25, 2.6, 20.3], [-4.83, 5.97, 2.13], [0.61, 1.23, 2.18], [-0.75, 3.58, 2.19], [-2.12, 5.93, 2.2], [3.32, 1.25, 2.13], [1.99, 3.61, 2.17], [0.61, 5.97, 2.12], [-0.76, 8.31, 2.22], [4.67, 3.62, 2.12], [3.31, 5.96, 2.14], [1.97, 8.32, 2.11], [7.41, 3.61, 2.12], [6.03, 5.94, 2.17], [-3.5, 5.18, 4.38], [-4.86, 7.51, 4.36], [0.59, 2.8, 4.38], [-0.78, 5.16, 4.37], [-2.13, 7.52, 4.4], [3.31, 2.8, 4.36], [1.95, 5.16, 4.37], [0.58, 7.51, 4.37], [6.02, 2.8, 4.38], [4.66, 5.16, 4.38], [3.3, 7.5, 4.39], [8.74, 2.81, 4.35], [-2.14, 2.81, 4.36], [-2.16, 4.37, 6.6], [-3.51, 6.73, 6.61], [1.94, 2.03, 6.58], [0.57, 4.37, 6.58], [-0.79, 6.74, 6.59], [4.64, 2.03, 6.6], [3.28, 4.38, 6.58], [1.93, 6.72, 6.6], [7.36, 2.02, 6.59], [6.0, 4.38, 6.58], [4.65, 6.73, 6.6], [-6.23, 6.74, 6.58], [-0.79, 2.03, 6.6], [-0.84, 3.6, 8.82], [-2.19, 5.96, 8.83], [3.24, 1.23, 8.88], [1.89, 3.57, 8.85], [0.54, 5.93, 8.79], [-0.83, 8.27, 8.83], [4.59, 3.57, 8.79], [3.25, 5.92, 8.81], [1.88, 8.28, 8.77], [7.32, 3.62, 8.75], [5.98, 5.98, 8.8], [-4.9, 5.97, 8.8], [0.56, 1.25, 8.79], [0.45, 2.81, 10.98], [-0.85, 5.16, 10.93], [-2.18, 7.54, 11.04], [3.28, 2.82, 11.01], [1.92, 5.13, 10.96], [0.54, 7.41, 11.02], [5.97, 2.84, 10.88], [4.61, 5.16, 10.92], [3.24, 7.51, 10.91], [8.67, 2.84, 10.82], [-2.27, 2.86, 11.04], [-3.59, 5.21, 10.96], [1.78, 0.47, 11.05], [7.5, 2.11, 12.93]]}, "notes_on_the_results": {"doubts": ["For Au as an interstitial, or on a site beside an interstitial Ir atom, at the interface: its highest hop along [-101] moves 5 atoms at once, by 8.5 Å in all, in a cell only 9.8 Å wide, so its barrier may depend on that width.", "For Au as an interstitial, or on a site beside an interstitial Ir atom, at the interface: its highest hop along [1-21] moves 5 atoms at once, by 8.5 Å in all, in a cell only 9.8 Å wide, so its barrier may depend on that width."]}, "run_times": ["search for forms and paths on the learned potential PET-MAD, 19 runs (107 to 147 atoms): 2 to 2,593 s each on 8 vCPUs (AMD EPYC, Intel Xeon).", "search for forms and paths on the learned potential PET-MAD, 2 runs (145 to 147 atoms): 4,966 to 5,323 s each on 16 vCPUs (AMD EPYC, Intel Xeon).", "force constants on the learned potential PET-MAD, from which DFT's optimiser starts, 14 runs (145 to 147 atoms): 45 to 260 s each on 8 vCPUs (AMD EPYC, Intel Xeon).", "r²SCAN relaxations of forms, paths and saddles in the DFT code, 17 runs (145 to 147 atoms): 23 to 431 s each on one H100.", "r²SCAN single point, with a search for lower electronic states, in the DFT code, 17 runs (107 to 147 atoms): 41 to 77 s each on one H100.", "PBEsol stresses of the perfect crystal, for its lattice, in the DFT code (1 atoms): 5 s on 16 vCPUs (AMD EPYC).", "PBEsol single point, with a search for lower electronic states, in the DFT code, 8 runs (107 to 147 atoms): 23 to 40 s each on one H100.", "RPBE stresses of the perfect crystal, for its lattice, in the DFT code (1 atoms): 5 s on 16 vCPUs (AMD EPYC).", "RPBE single point, with a search for lower electronic states, in the DFT code, 8 runs (107 to 147 atoms): 25 to 42 s each on one H100.", "r²SCAN single point, with a search for lower electronic states, in the DFT code, 2 runs (108 to 146 atoms): 48 to 49 s each on one H200.", "PBEsol single point, with a search for lower electronic states, in the DFT code, 2 runs (108 to 146 atoms): 22 s each on one H200.", "RPBE single point, with a search for lower electronic states, in the DFT code, 2 runs (108 to 146 atoms): 22 to 29 s each on one H200.", "r²SCAN relaxations of forms, paths and saddles in the DFT code, 5 runs (107 to 108 atoms): 367 to 997 s each on 8 vCPUs (AMD EPYC 9755)."]}